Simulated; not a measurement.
{"formula": "Cd2SeS", "space_group": "P3m1", "property": "Raman spectrum", "method": {"name": "harmonic modes at Γ, from force constants by displacements in r²SCAN+rVV10, and Born charges and Raman tensors by perturbation theory in r²SCAN, with Placzek's formula for a powder's areas at 532 nm and 300 K, off resonance", "program": "The DFT code, with our own scripts for the modes, their symmetries and their areas", "known_error": "In our tests on 40 insulators, half of 110 measured Raman lines were met within 1.4%, and nine in ten within 7%; the line of largest area was the one that is measured strongest in 8 of 10 crystals (whose spectra we took from memory), and no efficiency was set against a measured one."}, "notes": ["Strongest means of largest area. Widths aren't calculated, and a narrow line may stand taller.", "Only a few kinds of bond are examined in naming a mode's motion, so it may also stretch others.", "The remaining notes are on the crystal's structure and ground state.", "The gap in r²SCAN+rVV10 is typically 20 to 30% too narrow, by our tests."], "caution": "Some of these results are doubtful; see the notes after them.", "structure": {"cell": {"a": 4.227, "c": 6.896}, "sites": [["Cd", "1a", 0, 0, 0], ["Cd", "1b", "1/3", "2/3", 0.4787], ["Se", "1a", 0, 0, 0.6162], ["S", "1b", "1/3", "2/3", 0.111]], "relaxed_in": "r²SCAN+rVV10", "starting_structure": "a calculated one from the Materials Project"}, "values": {"lines_allowed_by_symmetry": 6, "strongest_line_cm-1": 130, "strongest_line_percent_of_area": 41, "strongest_line_efficiency_1e-9_per_cm_per_sr": 81, "total_efficiency_1e-9_per_cm_per_sr": 200, "lines": [{"frequency_cm-1": 35, "symmetry": "E", "area_percent_of_strongest": null, "kinetic_energy_and_motion": "Cd 75%, Se 15%"}, {"frequency_cm-1": 130, "symmetry": "A1", "area_percent_of_strongest": 100, "kinetic_energy_and_motion": "Cd 95%"}, {"frequency_cm-1": 175, "symmetry": "A1", "area_percent_of_strongest": 28, "kinetic_energy_and_motion": "Se 68%, Cd 30%; stretches Cd–Se"}, {"frequency_cm-1": 178, "symmetry": "E", "area_percent_of_strongest": 30, "kinetic_energy_and_motion": "Se 61%, Cd 39%; stretches Cd–Se"}, {"frequency_cm-1": 233, "symmetry": "E", "area_percent_of_strongest": 62, "kinetic_energy_and_motion": "S 80%, Cd 19%; stretches Cd–S"}, {"frequency_cm-1": 266, "symmetry": "A1", "area_percent_of_strongest": 22, "kinetic_energy_and_motion": "S 85%; stretches Cd–S"}], "optical_modes_by_where_symmetry_allows_them": {"Raman and infrared": "3A1 + 3E"}, "mean_electronic_permittivity": 5.89}, "ground_state": {"method": "r²SCAN+rVV10", "program": "dft", "energy_above_hull_meV_per_atom": 7, "magnetic_order": "none"}, "notes_on_the_results": {"notes": ["Its lines under 50 cm⁻¹ aren't counted among the strongest, in the shares or in the efficiencies. They lie close to the laser's own line, and their areas go nearly as the inverse square of an unsure frequency. As calculated, and in percent of the strongest line above 50 cm⁻¹, the area is 83 at 35 cm⁻¹.", "In the vibration at 130 cm⁻¹, with the largest move of an atom taken as 0.1 Å, the first-order changes of length include +0.04 to +0.05 Å for Cd–S (2.54 to 2.56 Å long) and −0.07 to −0.05 Å for Cd–Se (2.62 to 2.65 Å long, and changing most at 2.65).", "For the three strongest lines above 50 cm⁻¹, the sites with at least 15% of the kinetic energy are: Cd2 (49%) and Cd1 (46%) in the A1 line at 130 cm⁻¹; S (80%) and Cd1 (19%) in the E line at 233 cm⁻¹; Se (61%) and Cd2 (39%) in the E line at 178 cm⁻¹. An element's sites are numbered in the structure's order.", "With a least direct gap of only 1.19 eV in r²SCAN+rVV10, the Raman strengths are rough, and in our test a gap of 1.2 eV gave ZnO the wrong strongest line. They grow fast as a gap narrows, so any error in the gap shows in them, and a laser of 2.33 eV that is near the real gap, or above it, gives other strengths, by resonance.", "Polar modes are given at their transverse frequencies, with only the Raman area that is scattered within about 15 cm⁻¹ of those. Their longitudinal and oblique waves scatter at other frequencies, up to 293 cm⁻¹, and are left out of the lines, the total and the shares.", "A separate calculation of its harmonic spectrum, by frozen waves, found no imaginary mode at its own wavevectors."]}, "run_times": {"this_property": ["r²SCAN+rVV10 finite-difference Γ-point phonons with their ground state (4 atoms, 243 k-points): 18 s on 16 vCPUs (AMD EPYC).", "r²SCAN DFPT permittivity and Born charges with their ground state (4 atoms, 243 k-points, further k-points of its own for the field's response): 76 s on 4 vCPUs (AMD EPYC).", "r²SCAN DFPT Raman tensors and χ⁽²⁾ with their ground state (4 atoms, 144 k-points, 847-point k-mesh for the density and further k-points of its own for the field's response): 4.1 min on 16 vCPUs (AMD EPYC).", "Together these used 75 vCPU-minutes."]}}